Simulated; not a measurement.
{"material": "Pd(111) on SrF₂(110) (fluorite structure)", "family": "metal films on oxides and halides", "design": {"metal": "Pd(111)", "substrate": "SrF2(110)"}, "interface": "Pd(111) on SrF₂(110) (fluorite structure)", "metal_structure": "fcc", "model": "A clean film on a clean face, at 0 K. It is strained to a common cell with at least six of its atoms to a layer, and never to a smaller one or a multiple of that, even where the two lattices match, so it usually meets the face at many different sites. The work of adhesion is the work to part them, or twice the metal's surface energy if that is less. The contact angle follows from it by the Young–Dupré equation.", "method": "r²SCAN+rVV10 with PAW at 450 eV, in the DFT code. The learned potential PET-MAD searched for the face's reconstruction and the film's placing, and DFT relaxed the lowest that it found, with the ceramic's lower half held and the film's outer layers rigid. There is no dipole correction. Each material's crystal and surface energy, and an insulator's band edges, were calculated once beforehand, and aren't among this design's timed runs.", "check_against_measurements": {"summary": "The work of adhesion was compared with published wetting, mostly read at second hand (Harding 1970, Ogino 1973, Li 1992, Gladkikh 2015, and others). Nearly all is of liquid drops, whose works were divided by 0.78, the median ratio of the liquids' measured tensions to the calculated surface energies. On 46 pairs, changes were 0.73 J/m² off, against 0.84 for predicting none, but changes of substrate alone were no better than predicting none, and Fe, Co and Ni on silica came out about 1 J/m² too low. So the least change is supported only for a change of metal. A single contact angle, fitted to all pairs, does better, at 0.60. Pairs that reacted in the laboratory were left out, though some are allowed here, such as Ti on MgO. The angle was not scored, and the height and the barrier are unchecked. Three pairs that were found later, on Y₂O₃ and BaTiO₃, were missed by 0.4 to 0.6 J/m², and leave those figures nearly as they are. Only 16 of the listed crystals were compared, so the rest are unchecked, as are films of Sb, Bi and compounds.", "properties": {"work of adhesion": {"bar": "missed, with an error in a change of 0.73 J/m² where at most 0.45 was allowed, and 73% of signs right where 80% were needed", "least_change_taken_as_resolved": "0.8 J/m²"}}, "failed": {"a work of adhesion's change between two substrates": "an error in a change of 0.68 J/m², against a bar of 0.45 and 0.60 for predicting no change"}}, "work_of_adhesion_J_per_m2": 0.57, "work_to_part_J_per_m2": 0.57, "work_to_part_before_sides_relax_J_per_m2": 0.62, "work_to_part_by_PET_MAD_J_per_m2": 0.31, "given_back_as_sides_relax_J_per_m2": {"film": 0.02, "ceramic": 0.02}, "contact_angle_degrees": 134, "metal_surface_energy_J_per_m2": 1.89, "ceramic_surface_energy_mean_of_both_faces_J_per_m2": 0.75, "first_layer_above_highest_ceramic_atom_angstrom": 2.59, "first_layer_to_nearest_ceramic_atom": {"Pd–F": {"least_angstrom": 2.48, "mean_angstrom": 3.09, "film_atoms": 11, "film_atoms_near_the_least": 2, "near_means_within_angstrom": 0.35}, "Pd–Sr": {"least_angstrom": 3.07, "mean_angstrom": 3.51, "film_atoms": 11, "film_atoms_near_the_least": 4, "near_means_within_angstrom": 0.35}}, "in_the_top_angstrom_of_a_cell_of_the_bare_face": "2 F and 1 Sr", "area_angstrom2": 70.5, "film_principal_strains": [0.0206, -0.0429], "angle_as_laid_between_film_shortest_in_plane_bond_and_face_shortest_repeat_degrees": 11.4, "k_mesh": [4, 3, 1], "electron_barrier_with_HSE06_edges_eV": 4.85, "ceramic_HSE06_gap_on_its_mesh_eV": 9.11, "barrier_range_over_the_middle_atoms_eV": 0.19, "barrier_definition": "The bulk's HSE06 conduction edge, lined up on the electrostatic potential at the slab's middle atoms, less the slab's r²SCAN+rVV10 Fermi level. The range is the span of those atoms' line-ups. That span is between single sites of a thin, relaxed slab, and isn't the mean's error. In 173 test designs the innermost atoms alone moved the mean by at most about 0.25 eV.", "bulk_HSE06_and_r2SCAN_edges_seconds_on_16_CPUs": 8, "structure_relaxed_by_PET_MAD": {"cell_angstrom": [[4.075, 5.763, 0.0], [-8.151, 5.763, 0.0], [0.0, 0.0, 28.765]], "elements": ["F", "F", "F", "Sr", "Sr", "Sr", "F", "F", "F", "F", "F", "F", "Sr", "Sr", "Sr", "F", "F", "F", "F", "F", "F", "Sr", "Sr", "Sr", "F", "F", "F", "F", "F", "F", "Sr", "Sr", "Sr", "F", "F", "F", "F", "F", "F", "Sr", "Sr", "Sr", "F", "F", "F", "Pd", "Pd", "Pd", "Pd", "Pd", "Pd", "Pd", "Pd", "Pd", "Pd", "Pd", "Pd", "Pd", "Pd", "Pd", "Pd", "Pd", "Pd", "Pd", "Pd", "Pd", "Pd", "Pd", "Pd", "Pd", "Pd", "Pd", "Pd", "Pd", "Pd", "Pd", "Pd", "Pd", "Pd", "Pd", "Pd", "Pd", "Pd", "Pd", "Pd", "Pd", "Pd", "Pd", "Pd"], "positions_angstrom": [[-6.113, 4.409, 5.5], [2.038, 4.409, 5.5], [-2.037, 4.409, 5.5], [-4.076, 5.767, 5.627], [-0.001, 0.003, 5.627], [-0.001, 5.767, 5.627], [-2.037, 7.124, 5.502], [-6.112, 7.124, 5.502], [2.038, 7.124, 5.502], [-4.076, 7.207, 7.546], [-0.001, 1.444, 7.546], [-0.001, 7.207, 7.546], [-2.04, 8.648, 7.472], [2.035, 2.885, 7.472], [-2.04, 2.885, 7.472], [-4.076, 10.085, 7.543], [-0.001, 4.322, 7.543], [-4.076, 4.322, 7.543], [-6.113, 4.322, 9.581], [2.038, 4.322, 9.581], [-2.038, 4.322, 9.581], [-4.075, 5.763, 9.581], [0.0, 0.0, 9.581], [0.0, 5.763, 9.581], [-2.038, 7.204, 9.581], [-6.113, 7.204, 9.581], [-2.038, 1.441, 9.581], [-4.045, 7.214, 11.62], [-0.004, 1.45, 11.605], [-0.035, 7.216, 11.63], [-2.041, 8.649, 11.727], [2.037, 2.882, 11.687], [-2.041, 2.887, 11.681], [-4.045, 10.081, 11.637], [0.005, 4.317, 11.602], [-4.113, 4.317, 11.622], [-6.093, 4.348, 13.865], [2.039, 4.372, 13.668], [-2.045, 4.404, 13.626], [-4.075, 5.768, 13.554], [4.058, 5.784, 13.557], [0.006, 5.756, 13.552], [-2.07, 7.196, 13.852], [-6.1, 7.131, 13.649], [2.025, 7.161, 13.664], [-6.171, 11.594, 16.48], [-2.837, 14.748, 16.424], [-3.578, 12.137, 16.557], [-8.013, 13.69, 16.462], [-8.771, 11.058, 16.556], [-5.432, 14.207, 16.427], [-9.902, 15.784, 16.321], [-10.603, 13.153, 16.322], [-7.283, 16.294, 16.498], [-12.483, 15.261, 16.46], [-9.151, 18.421, 16.462], [-5.019, 12.756, 18.767], [-5.746, 10.134, 18.753], [-2.411, 13.286, 18.771], [-6.86, 14.849, 18.765], [-7.612, 12.234, 18.771], [-4.262, 15.357, 18.761], [-8.725, 16.941, 18.729], [-9.46, 14.343, 18.693], [-6.137, 17.492, 18.759], [-11.3, 16.401, 18.752], [-12.034, 13.788, 18.717], [-3.858, 13.884, 21.018], [-4.599, 11.265, 21.018], [-5.34, 8.645, 21.018], [-5.71, 15.98, 21.018], [-6.451, 13.36, 21.018], [-7.192, 10.741, 21.018], [-7.563, 18.076, 21.018], [-8.304, 15.456, 21.018], [-9.044, 12.836, 21.018], [-10.156, 17.552, 21.018], [-10.897, 14.932, 21.018], [-6.081, 11.789, 23.265], [-2.746, 14.932, 23.265], [-3.487, 12.312, 23.265], [-7.933, 13.884, 23.265], [-8.674, 11.265, 23.265], [-5.34, 14.408, 23.265], [-9.786, 15.98, 23.265], [-10.526, 13.36, 23.265], [-7.192, 16.504, 23.265], [-12.379, 15.456, 23.265], [-9.044, 18.6, 23.265]]}, "structure_relaxed_by_DFT": {"cell_angstrom": [[4.075, 5.763, 0.0], [-8.151, 5.763, 0.0], [0.0, 0.0, 28.765]], "elements": ["F", "F", "F", "Sr", "Sr", "Sr", "F", "F", "F", "F", "F", "F", "Sr", "Sr", "Sr", "F", "F", "F", "F", "F", "F", "Sr", "Sr", "Sr", "F", "F", "F", "F", "F", "F", "Sr", "Sr", "Sr", "F", "F", "F", "F", "F", "F", "Sr", "Sr", "Sr", "F", "F", "F", "Pd", "Pd", "Pd", "Pd", "Pd", "Pd", "Pd", "Pd", "Pd", "Pd", "Pd", "Pd", "Pd", "Pd", "Pd", "Pd", "Pd", "Pd", "Pd", "Pd", "Pd", "Pd", "Pd", "Pd", "Pd", "Pd", "Pd", "Pd", "Pd", "Pd", "Pd", "Pd", "Pd", "Pd", "Pd", "Pd", "Pd", "Pd", "Pd", "Pd", "Pd", "Pd", "Pd", "Pd"], "positions_angstrom": [[-6.113, 4.409, 5.5], [2.038, 4.409, 5.5], [-2.037, 4.409, 5.5], [-4.076, 5.767, 5.627], [-0.001, 0.003, 5.627], [-0.001, 5.767, 5.627], [-2.037, 7.124, 5.502], [-6.112, 7.124, 5.502], [2.038, 7.124, 5.502], [-4.076, 7.207, 7.546], [-0.001, 1.444, 7.546], [-0.001, 7.207, 7.546], [-2.04, 8.648, 7.472], [2.035, 2.885, 7.472], [-2.04, 2.885, 7.472], [-4.076, 10.085, 7.543], [-0.001, 4.322, 7.543], [-4.076, 4.322, 7.543], [-6.113, 4.322, 9.581], [2.038, 4.322, 9.581], [-2.038, 4.322, 9.581], [-4.075, 5.763, 9.581], [0.0, 0.0, 9.581], [0.0, 5.763, 9.581], [-2.038, 7.204, 9.581], [-6.113, 7.204, 9.581], [-2.038, 1.441, 9.581], [-4.045, 7.209, 11.612], [-0.008, 1.444, 11.605], [-0.027, 7.21, 11.626], [-2.038, 8.644, 11.692], [2.039, 2.878, 11.664], [-2.04, 2.884, 11.663], [-4.046, 10.081, 11.631], [0.006, 4.318, 11.601], [-4.11, 4.318, 11.616], [-6.091, 4.342, 13.836], [2.029, 4.369, 13.651], [-2.042, 4.41, 13.598], [-4.072, 5.766, 13.545], [4.062, 5.771, 13.554], [0.007, 5.758, 13.548], [-2.064, 7.196, 13.804], [-6.108, 7.116, 13.604], [2.038, 7.157, 13.659], [-6.14, 11.59, 16.443], [-2.803, 14.739, 16.393], [-3.542, 12.127, 16.524], [-7.983, 13.679, 16.436], [-8.738, 11.052, 16.519], [-5.402, 14.202, 16.388], [-9.861, 15.773, 16.295], [-10.576, 13.138, 16.313], [-7.244, 16.285, 16.464], [-12.446, 15.259, 16.436], [-9.12, 18.415, 16.435], [-5.017, 12.755, 18.722], [-5.745, 10.13, 18.713], [-2.408, 13.284, 18.732], [-6.853, 14.845, 18.726], [-7.604, 12.231, 18.73], [-4.259, 15.35, 18.718], [-8.725, 16.929, 18.682], [-9.46, 14.333, 18.655], [-6.134, 17.491, 18.716], [-11.297, 16.396, 18.713], [-12.035, 13.78, 18.686], [-3.875, 13.89, 20.972], [-4.616, 11.27, 20.972], [-5.356, 8.651, 20.972], [-5.727, 15.986, 20.972], [-6.468, 13.366, 20.972], [-7.209, 10.746, 20.972], [-7.579, 18.082, 20.972], [-8.32, 15.462, 20.972], [-9.061, 12.842, 20.972], [-10.173, 17.558, 20.972], [-10.914, 14.938, 20.972], [-6.098, 11.794, 23.219], [-2.763, 14.938, 23.219], [-3.504, 12.318, 23.219], [-7.95, 13.89, 23.219], [-8.691, 11.27, 23.219], [-5.356, 14.414, 23.219], [-9.802, 15.986, 23.219], [-10.543, 13.366, 23.219], [-7.209, 16.51, 23.219], [-12.396, 15.462, 23.219], [-9.061, 18.606, 23.219]]}, "run_times": ["search of a film's placings with PET-MAD (89 atoms): 59 s on 16 vCPUs (Intel Xeon).", "r²SCAN+rVV10 relaxation of a slab, 5 runs (44 to 89 atoms): 42 to 236 s each on 16 vCPUs (AMD EPYC, Intel Xeon).", "r²SCAN+rVV10 levels of a slab (89 atoms): 173 s on 16 vCPUs (Intel Xeon)."]}